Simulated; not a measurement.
{"formula": "Si", "crystal": "Si", "space_group": "Fd-3m", "property": "how much a point defect lowers the lattice thermal conductivity", "of": {"defect": "B between the atoms", "charge": -1, "unpaired_electrons": 0, "masses_amu": {"B": 10.8}, "1e20_per_cm3_as_percent_of_the_atoms": 0.2}, "series": ["Defects between the atoms in Si, at a charge of −1, as scatterers of heat", "B between the atoms in Si, at each charge, as a scatterer of heat", "B between the atoms in different crystals, at a charge of −1, as a scatterer of heat"], "method": {"programs": "VASP 6.6.1 for the forces, phono3py 4.13 for three-phonon scattering and the Boltzmann equation, FourPhonon 1.3 for four-phonon scattering, and our own scripts for the sum over the three lowest branches, isotope scattering (by Tamura's formula), relaxations, force constants and T-matrix", "steps": ["The defect's spin and starting structure were taken from a separate search of ours in VASP, among several structures. By that search's energies in r²SCAN, set against HSE06's band edges, this is its stable charge for Fermi levels from 0.95 to 1.14 eV above the valence-band top, in a gap of 1.14 eV.", "It was relaxed in r²SCAN in supercells of 64 and 216 sites, and from r²SCAN's structure in HSE06 and in PBEsol in 64, each at that method's own lattice constants, in a uniform background charge. Since one k-point can distort a defect in the small supercell, r²SCAN relaxed it there with 4 symmetric ones, and the force that one alone then leaves was taken out of the other two methods' relaxations. Its distances and stretching constants are given for the large supercell in r²SCAN, and for the small one in the other two.", "In each of those, force constants were calculated for the guest and its first neighbours, and for any far-moved or spin-bearing atoms and their neighbours, by moves of ±0.02 Å, with symmetry used for equivalent atoms. In r²SCAN's small supercell that was done for the nearest 21 atoms, out to about the second neighbours, and every method takes the outer ones' part from there. HSE06 and PBEsol take the change from the small supercell to the large one from r²SCAN. Further out, to about 11 Å, the change in the force constants comes from the defect's strain and the pure crystal's third-order constants.", "Each phonon's rate of scattering is the T-matrix's, which holds to all orders for one defect in an endless crystal (after Mingo and others, 2010). It's averaged over the defect's orientations, multiplied by the concentration, and added to the phonon's other rates. A rate that is given for a frequency is a weighted mean over the phonons within about 12% of it, each scaled to it as the fourth power (or within about 20% and as the square, for the pure crystal's). So near a sharp resonance it can be far from the rate at that very frequency. Mass and bonds interfere, so their separate parts don't add up to the whole. A resonance here is a frequency at which one scattering channel's phase shift rises through an odd multiple of π/2, where that channel scatters as strongly as it can. It may be sharp or very broad, and is counted only if the shift goes on by at least 0.1π before it falls back. The shifts are found with the crystal's spectrum smoothed over about 0.2% of its highest frequency, so a resonance that needs a sharper feature of that spectrum, such as a flat band's edge, isn't counted. In 200 tests on coarser grids of frequencies and wavevectors, 96% gave the same result within 3%. In the others the lowest resonance moved by up to 60%, or was found on only one grid.", "The pure crystal was relaxed in each method, at 0 K and with no thermal expansion. HSE06's was relaxed in r²SCAN with the hybrid's change in the forces and stress added, as found in a supercell of 64 atoms.", "Its harmonic force constants come from moving each atom by ±0.02 Å, in r²SCAN in a supercell of 216 atoms. HSE06's and PBEsol's are those, plus the method's own difference from r²SCAN in 64 atoms. Each supercell has one k-point, away from Γ, and a cutoff of 420 eV.", "Its third- and fourth-order constants were fitted to the forces in small, randomly shaken supercells, in r²SCAN and in PBEsol. HSE06 has no fit of its own. It takes r²SCAN's, with the third order multiplied by 1.02, the ratio of the two methods' cubic forces in one shaken supercell.", "The conductivity is the lattice's alone, with three-phonon, four-phonon and natural isotope scattering, and is a mean over directions unless one is named. Relaxation times were summed over a mesh of 29,791 wavevectors, except in the three lowest branches, which our own script summed over 6,000 distinct ones that crowd towards Γ. There the three- and four-phonon rates are interpolated, with the three-phonon ones near Γ calculated on meshes two and four times as fine. For longer waves than were calculated, both are taken to fall as the square of the frequency. What the full solution of the Boltzmann equation adds to the relaxation times' result was taken from a mesh of 9,261 wavevectors, and the tunnelling between branches was added."], "known_error": "This method missed our pass mark against measurements at 300 K. For 11 impurities that give few free carriers, r²SCAN's added thermal resistivity is typically off by a factor of 1.6, either way, where the mark was 1.5. The worst three are off by 2.5 to 3, and the conductivity itself typically by 22%. Of 21 pairs of their samples that differ clearly, 15 are in the right order. A twelfth impurity gave no result. No interstitial is in that check. It's much worse for dopants that give free carriers. For five in Si, 3C-SiC and GaN, the measured added resistivity is typically four times r²SCAN's, and can be far more, probably because the carriers' own scattering is left out. So these values aren't those of a crystal with that many free carriers. The change in the force constants is cut off beyond the nearest atoms, in every method alike. Against r²SCAN's own forces for a frozen sound wave, on ten dopants, that put the bonds' part of the scattering off by about 10% in the middle of the acoustic band, and by a typical factor of 1.5 (2.7 at worst) at the lowest frequencies tested, either way. Against published calculations of 12 defects, r²SCAN's added resistivity is within 40% for nine. For three shallow dopants it's about two to four times smaller than theirs, which we haven't explained."}, "results": {"r²SCAN": {"mean_conductivity_at_300_K_without_free_carriers_W_per_m_K": {"pure": 159, "1e17 per cm³": 158, "1e18 per cm³": 155, "1e19 per cm³": 130, "1e20 per cm³": 68.3, "1e21 per cm³": 21.9}, "defects_per_cm3_that_lower_it_by": {"a tenth": 4.6e+18, "half": 6.8e+19}, "with_1e20_defects_per_cm3": {"fall_at_300_K_percent": 57, "added_thermal_resistivity_at_300_K_m_K_per_kW": 8.3, "conductivity_at_300_K_with_part_of_the_scattering_W_per_m_K": {"the change of the bonds alone, as if the guest had no mass": 68.5}, "other_conductivities_W_per_m_K": {"at 200 K": {"pure": 285, "with_defects": 96.4}, "at 400 K": {"pure": 110, "with_defects": 54.7}, "at 600 K": {"pure": 67.1, "with_defects": 39.6}, "with boundaries that limit free paths to 20 nm, at 300 K": {"pure": 17.9, "with_defects": 12.5}, "with boundaries that limit free paths to 100 nm, at 300 K": {"pure": 46.2, "with_defects": 22.7}, "with boundaries that limit free paths to 1000 nm, at 300 K": {"pure": 95.0, "with_defects": 35.6}}, "below_which_half_of_the_heat_is_carried_by_relaxation_times_at_300_K": {"frequency_THz": {"pure": 3.1}, "free_path_nm": {"pure": 370}}, "mean_scattering_rates_of_phonons_at_300_K_per_ns": {"1 THz": {"by_the_defects": 0.33, "by_their_bonds_alone": 0.33, "in_the_pure_crystal": 0.95}, "1.5 THz": {"by_the_defects": 2.1, "by_their_bonds_alone": 2.0, "in_the_pure_crystal": 2.5}, "2 THz": {"by_the_defects": 9.8, "by_their_bonds_alone": 9.4, "in_the_pure_crystal": 5.5}, "3 THz": {"by_the_defects": 140, "by_their_bonds_alone": 140, "in_the_pure_crystal": 14}, "4 THz": {"by_the_defects": 140, "by_their_bonds_alone": 140, "in_the_pure_crystal": 41}, "6 THz": {"by_the_defects": 120, "by_their_bonds_alone": 130, "in_the_pure_crystal": 53}}}, "lowest_resonance": {"frequency_THz": 3.0}, "the_guest's_neighbours": [{"to": "1 Si", "distance_Å": 1.93, "stretching_constant_eV_per_Å2": 12.0}, {"to": "1 Si", "distance_Å": 2.0, "stretching_constant_eV_per_Å2": 9.6}, {"to": "2 Si", "distance_Å": 2.07, "stretching_constant_eV_per_Å2": 5.3}], "principal_stiffnesses_against_moving_that_atom_alone_eV_per_Å2": {"B": [7.9, 10.0, 23.4]}}, "HSE06": {"mean_conductivity_at_300_K_without_free_carriers_W_per_m_K": {"pure": 167, "1e17 per cm³": 167, "1e18 per cm³": 163, "1e19 per cm³": 138, "1e20 per cm³": 73.6, "1e21 per cm³": 23.9}, "defects_per_cm3_that_lower_it_by": {"a tenth": 4.8e+18, "half": 7.1e+19}, "with_1e20_defects_per_cm3": {"fall_at_300_K_percent": 56, "added_thermal_resistivity_at_300_K_m_K_per_kW": 7.6, "conductivity_at_300_K_with_part_of_the_scattering_W_per_m_K": {"the change of the bonds alone, as if the guest had no mass": 73.7}, "other_conductivities_W_per_m_K": {"at 200 K": {"pure": 302, "with_defects": 105}, "at 400 K": {"pure": 116, "with_defects": 58.8}, "at 600 K": {"pure": 70.9, "with_defects": 42.5}, "with boundaries that limit free paths to 20 nm, at 300 K": {"pure": 18.1, "with_defects": 12.7}, "with boundaries that limit free paths to 100 nm, at 300 K": {"pure": 46.6, "with_defects": 23.3}, "with boundaries that limit free paths to 1000 nm, at 300 K": {"pure": 97.0, "with_defects": 37.0}}, "below_which_half_of_the_heat_is_carried_by_relaxation_times_at_300_K": {"frequency_THz": {"pure": 3.0}, "free_path_nm": {"pure": 440}}, "mean_scattering_rates_of_phonons_at_300_K_per_ns": {"1 THz": {"by_the_defects": 0.3, "by_their_bonds_alone": 0.29, "in_the_pure_crystal": 0.88}, "1.5 THz": {"by_the_defects": 1.8, "by_their_bonds_alone": 1.8, "in_the_pure_crystal": 2.3}, "2 THz": {"by_the_defects": 8.4, "by_their_bonds_alone": 8.1, "in_the_pure_crystal": 5.0}, "3 THz": {"by_the_defects": 120, "by_their_bonds_alone": 120, "in_the_pure_crystal": 13}, "4 THz": {"by_the_defects": 140, "by_their_bonds_alone": 140, "in_the_pure_crystal": 39}, "6 THz": {"by_the_defects": 120, "by_their_bonds_alone": 120, "in_the_pure_crystal": 56}}}, "lowest_resonance": {"frequency_THz": 3.1}, "the_guest's_neighbours": [{"to": "1 Si", "distance_Å": 1.93, "stretching_constant_eV_per_Å2": 12.5}, {"to": "1 Si", "distance_Å": 2.0, "stretching_constant_eV_per_Å2": 10.0}, {"to": "2 Si", "distance_Å": 2.07, "stretching_constant_eV_per_Å2": 5.2}], "principal_stiffnesses_against_moving_that_atom_alone_eV_per_Å2": {"B": [8.4, 10.4, 24.3]}}, "PBEsol": {"mean_conductivity_at_300_K_without_free_carriers_W_per_m_K": {"pure": 127, "1e17 per cm³": 127, "1e18 per cm³": 124, "1e19 per cm³": 103, "1e20 per cm³": 53.8, "1e21 per cm³": 17.1}, "defects_per_cm3_that_lower_it_by": {"a tenth": 4.2e+18, "half": 6.5e+19}, "with_1e20_defects_per_cm3": {"fall_at_300_K_percent": 58, "added_thermal_resistivity_at_300_K_m_K_per_kW": 11, "conductivity_at_300_K_with_part_of_the_scattering_W_per_m_K": {"the change of the bonds alone, as if the guest had no mass": 53.8}, "other_conductivities_W_per_m_K": {"at 200 K": {"pure": 231, "with_defects": 74.6}, "at 400 K": {"pure": 87.3, "with_defects": 43.1}, "at 600 K": {"pure": 52.9, "with_defects": 31.2}, "with boundaries that limit free paths to 20 nm, at 300 K": {"pure": 15.3, "with_defects": 10.9}, "with boundaries that limit free paths to 100 nm, at 300 K": {"pure": 36.2, "with_defects": 18.9}, "with boundaries that limit free paths to 1000 nm, at 300 K": {"pure": 73.1, "with_defects": 28.5}}, "below_which_half_of_the_heat_is_carried_by_relaxation_times_at_300_K": {"frequency_THz": {"pure": 2.6}, "free_path_nm": {"pure": 540}}, "mean_scattering_rates_of_phonons_at_300_K_per_ns": {"1 THz": {"by_the_defects": 0.64, "by_their_bonds_alone": 0.63, "in_the_pure_crystal": 1.1}, "1.5 THz": {"by_the_defects": 4.7, "by_their_bonds_alone": 4.6, "in_the_pure_crystal": 2.8}, "2 THz": {"by_the_defects": 32, "by_their_bonds_alone": 31, "in_the_pure_crystal": 6.3}, "3 THz": {"by_the_defects": 120, "by_their_bonds_alone": 110, "in_the_pure_crystal": 21}, "4 THz": {"by_the_defects": 120, "by_their_bonds_alone": 120, "in_the_pure_crystal": 66}, "6 THz": {"by_the_defects": 130, "by_their_bonds_alone": 120, "in_the_pure_crystal": 84}}}, "lowest_resonance": {"frequency_THz": 2.6}, "the_guest's_neighbours": [{"to": "1 Si", "distance_Å": 1.96, "stretching_constant_eV_per_Å2": 10.2}, {"to": "1 Si", "distance_Å": 2.0, "stretching_constant_eV_per_Å2": 9.5}, {"to": "2 Si", "distance_Å": 2.06, "stretching_constant_eV_per_Å2": 5.5}], "principal_stiffnesses_against_moving_that_atom_alone_eV_per_Å2": {"B": [7.0, 10.7, 21.9]}}}, "agreement": "At 300 K, 1e20 of these defects per cm³ lower the mean conductivity by 57% in r²SCAN, 56% in HSE06 and 58% in PBEsol. So the methods roughly agree on the added resistivity, whose largest value is 1.41 times the smallest. The lowest resonance is at 3.0 THz in r²SCAN, 3.1 THz in HSE06 and 2.6 THz in PBEsol.", "structure": {"host": {"cell_in_Å": {"r²SCAN": {"a": 5.44}, "HSE06": {"a": 5.432}, "PBEsol": {"a": 5.436}}, "sites_in_r²SCAN": [["Si", "8a", 0.125, 0.125, 0.125]], "origin_choice": 2, "starting_structure": "a measured one from the Crystallography Open Database"}, "the_guest's_place_in_r²SCAN_as_fractions_of_the_cell": [0.551, 0.699, 0.059], "nearby_atoms_in_r²SCAN_in_Å_from_the_guest_with_x_along_a_and_y_in_the_plane_of_a_and_b": [["B", 0.0, 0.0, 0.0], ["Si", 1.36, -1.36, -0.14], ["Si", -0.9, 0.9, 1.54], ["Si", 1.5, 1.03, -0.99], ["Si", -1.03, -1.5, -0.99], ["Si", -2.33, 2.33, 0.36], ["Si", 0.35, 2.4, -2.44], ["Si", -2.4, -0.35, -2.44], ["Si", 2.05, -2.05, 1.96], ["Si", 3.01, -0.42, -2.21], ["Si", 0.42, -3.01, -2.21], ["Si", 0.39, 2.26, 3.01], ["Si", -2.26, -0.39, 3.02], ["Si", 3.03, 2.28, 0.35], ["Si", -2.28, -3.03, 0.35], ["Si", -0.99, 3.7, -1.01], ["Si", -3.7, 0.99, -1.01], ["Si", -0.99, 0.99, -3.76]]}, "notes": {"on all the methods": ["These values are for this defect alone, spread at random, with no clusters or precipitates. The higher concentrations may be far more than the crystal can dissolve.", "A charged defect comes with free carriers or with other defects that balance its charge, and their own scattering is left out, as is any heat that carriers conduct. For a shallow dopant, the free carriers can scatter more than the dopant does.", "Spin–orbit coupling is left out.", "In r²SCAN, the added resistivity at 1e20 per cm³ changes by 2.4% without the finest mesh of wavevectors, by relaxation times, and by 1.5% if the second neighbours' own force constants come from the strain alone.", "The pure crystal's own force constants and scattering rates were calculated once beforehand, in 83 core-hours, which the runs below leave out.", "VASP prints its BRMIX warning once in a charged cell's first, rough run, since that starts from neutral atoms' density. That one is harmless."], "on PBEsol": ["Its highest filled level lies only 0.35 eV below the lowest empty one of that spin. The force constants are sensitive to that gap, and phonons may also scatter by exciting the electrons, which is left out."]}, "run_times": ["r²SCAN relaxation in VASP, 2 runs (65 to 217 atoms): 428 to 561 s each on 32 vCPUs (Intel Xeon).", "r²SCAN relaxation in VASP (65 atoms): 69 s on 16 vCPUs (AMD EPYC).", "r²SCAN force constants in VASP, 2 runs (65 atoms): 230 to 2,128 s each on 16 vCPUs (AMD EPYC).", "the change in the force constants, and the supercell's stability, 8 runs: 1 to 2 s each on 4 vCPUs (AMD EPYC, Intel Xeon).", "r²SCAN force constants in VASP, 8 runs (217 atoms): 811 to 1,397 s each on 32 vCPUs (AMD EPYC, Intel Xeon).", "the T-matrix, and the Boltzmann equation in phono3py, 3 runs: 273 to 293 s each on 16 vCPUs (Intel Xeon).", "the scattering's phase shifts, for any resonances, 3 runs: 59 to 111 s each on 16 vCPUs (AMD EPYC, Intel Xeon).", "HSE06 relaxation in VASP (65 atoms): 307 s on 16 vCPUs (AMD EPYC).", "HSE06 force constants in VASP, 2 runs (65 atoms): 1,937 to 2,011 s each on 16 vCPUs (AMD EPYC).", "PBEsol relaxation in VASP (65 atoms): 137 s on 16 vCPUs (Intel Xeon).", "PBEsol force constants in VASP (65 atoms): 430 s on 16 vCPUs (Intel Xeon)."]}